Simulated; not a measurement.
{"formula": "Ni3Pt", "space_group": "Cmmm", "property": "relaxed structure and formation energy", "method": {"name": "r²SCAN", "program": "dft", "known_error": "On magnetic metals in our tests, it missed measured formation enthalpies by 0.08 eV per atom and volumes by 2% on average. Its competing phases and elements may have used one too. Put on one zero, their energies agreed within 0.13 meV per atom in nine of ten, but about one magnetic run in fifty ended in another state."}, "notes": ["A learned potential took the relaxation's first steps, and DFT finished it. No distortion of lower symmetry was looked for, except any that an order of spins or orbitals brings, so the crystal may be unstable against one.", "The values with spin–orbit coupling rest on a further run, with no atom moved and the spins started along c. All the others leave it out.", "The hull is built from a list of measured and predicted phases of these elements, in the same method. Most of those were relaxed by a learned potential and then loosely by DFT, which in a few left the potential's cell as it was.", "In our tests the cohesive energies of 22 transition metals missed by 0.4 eV per atom on average, and a compound carries its elements' errors in proportion.", "The states at the Fermi level are averaged over about 0.1 eV.", "A label such as Ni1 counts that element's sites, in the structure's order.", "The formation energy is relative to ferromagnetic fcc Ni and fcc Pt.", "r²SCAN can give a metal moments that are too large, or that the real one lacks, and can choose the wrong order."], "values": {"formation_energy_eV_per_atom": -0.076, "energy_above_hull_meV_per_atom": 13, "cohesive_energy_eV_per_atom": 4.99, "band_gap_eV": 0.0, "states_at_fermi_level_per_eV_per_atom": 1.22, "unenhanced_sommerfeld_coefficient_mJ_per_K2_per_mol_of_atoms": 2.87, "density_g_per_cm3": 12.97, "volume_Å3_per_atom": 11.88, "magnetic_order": "ferromagnetic", "kind_of_order_is_decided_in_this_method": true, "net_moment_μB_per_formula_unit": 2.77, "formation_energy_with_spin_orbit_eV_per_atom": -0.073, "band_gap_with_spin_orbit_eV": 0.0, "states_at_fermi_level_with_spin_orbit_per_eV_per_atom": 1.22, "dimensions_of_bonding": 3, "is_polar": false, "nearest_neighbours_Å": {"Ni–Ni": 2.43, "Ni–Pt": 2.54}, "neighbours": {"Ni1": "4 Pt at 2.54 Å and 8 Ni (2 at 2.56 and 6 at 2.58 Å) [cuboctahedron]", "Ni2": "8 Ni at 2.43 to 2.70 Å and 4 Pt at 2.61 Å [cuboctahedron]", "Ni3": "9 Ni (5 at 2.50 and 4 at 2.58 Å) and 3 Pt (2 at 2.56 and 1 at 2.57 Å) [cuboctahedron]", "Pt": "11 Ni at 2.54 to 2.61 Å and 1 Pt at 2.66 Å [cuboctahedron]"}, "lowest_mixture_of_other_formulas": [{"formula": "Ni4Pt", "space_group": "I4/m", "share_of_atoms": 0.5, "formation_energy_eV_per_atom": -0.066, "structure_is_from": "Alexandria"}, {"formula": "Ni7Pt3", "space_group": "C2/m", "share_of_atoms": 0.5, "formation_energy_eV_per_atom": -0.093, "structure_is_from": "Alexandria"}], "energy_above_that_mixture_meV_per_atom": 4}, "measured": ["Measured on Ni0.75Pt0.25 (alloy): saturation moment per atom 0.44 μB."], "structure": {"cell": {"a": 5.127, "b": 10.31, "c": 3.597}, "sites": [["Ni", "4e", 0.25, 0.25, 0], ["Ni", "4g", 0.2366, 0, 0], ["Ni", "4j", 0, 0.1214, 0.5], ["Pt", "4j", 0, 0.3711, 0.5]], "relaxed_in": "r²SCAN", "before_relaxation": {"source": "a calculated one from the Alexandria database", "space_group": "Cmmm", "cell": {"a": 5.183, "b": 10.397, "c": 3.633}, "sites": [["Ni", "4e", 0.25, 0.25, 0], ["Ni", "4g", 0.2383, 0, 0], ["Ni", "4j", 0, 0.1217, 0.5], ["Pt", "4j", 0, 0.3712, 0.5]]}}, "notes_on_the_results": {"notes": ["The crystal lies 13 meV per atom above another structure of this formula, one from the Materials Project in space group Pm-3m. That structure has a formation energy of −0.090 eV per atom and 11.9 Å³ per atom, and is listed with 4 atoms in its primitive cell. On its own mesh of k-points, that structure's gap is zero in r²SCAN. The Materials Project or the COD lists a sample in that space group."]}, "run_times": {"relaxation_and_ground_state": ["The learned potential PET-OMat, first guess at the structure, which DFT may not use (8 atoms): 9 s on 4 vCPUs (Intel Xeon).", "r²SCAN single point, 4 runs (8 atoms): from 13 s (480 k-points, light settings) to 39 s (480 k-points, spin-polarised, light settings) on 4 vCPUs, summing to 83 s.", "r²SCAN single point (8 atoms, 896 k-points, spin-polarised): 16 s on 16 vCPUs (AMD EPYC).", "r²SCAN relaxation, 4 runs (8 atoms): from 8 s (384 k-points, 5 steps) to 25 s (896 k-points, spin-polarised, 5 steps) on 16 vCPUs (AMD EPYC), summing to 63 s.", "r²SCAN single point, with its SCF unconverged, 4 runs (8 atoms, 480 k-points, spin-polarised, light settings): 3.3 to 6.0 min each on 4 vCPUs, summing to 18 min.", "r²SCAN single point, 6 runs (8 atoms, 480 k-points, spin-polarised, light settings): 50 s to 4.3 min each on 16 vCPUs (AMD EPYC), summing to 11 min.", "r²SCAN single point, 2 runs (8 atoms, 480 k-points, spin-polarised, light settings): 46 s to 1.7 min each on 4 vCPUs.", "r²SCAN single point with band energies (8 atoms, 896 k-points, bands at 370 k-points, spin-polarised): 22 s on 16 vCPUs (AMD EPYC).", "r²SCAN single point with density of states (8 atoms, 256 k-points, 2,048-point k-mesh for the density of states, spin-polarised): 18 s on 16 vCPUs (AMD EPYC).", "r²SCAN+SOC single point with density of states (8 atoms, 256 k-points, 2,048-point k-mesh for the density of states): 2.2 min on 16 vCPUs (AMD EPYC).", "Together these used 5.6 vCPU-hours."]}}